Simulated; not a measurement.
{"fragment": "BOC(CF3)(CHC(CF3)(O))", "formula": "BC5HO2F6", "face": "Ru(0001)", "about": "Part of a network of reactions for the thermal atomic layer deposition of Ru on itself. The slab was cut from the crystal at rev-vdW-DF2's lattice (a = 2.711, c = 4.276 Å), and is 6.4 Å thick, with its lowest 50% of atoms held. In rev-vdW-DF2's tests of this slab with Cl, CO and an adatom, a finer k-mesh than the energies' moved an energy of adsorption by up to 0.01 eV (0.5%), a wider cell (where the site was the same) by 0.01 eV (0.6%), and more held layers by 0.07 eV (3.3%), where the percentages are of those energies' mean size.", "method": "Plane-wave PAW DFT. rev-vdW-DF2 made the structures and vibrations, from starts that learned potentials proposed, and r²SCAN+rVV10, optB88-vdW and RPBE are single points on those structures. optB88-vdW is close kin to rev-vdW-DF2, so their agreement shows little, and RPBE has no dispersion, so it binds large fragments too weakly. A star marks what is adsorbed. Each fragment is alone in its cell on a clean face, where a film that grows is crowded and rough. Energies are electronic, with no zero-point energy unless they say so. The slab is Ru100, with its lowest 50 atoms held, in a cell of 1.59 nm² by 25 Å, with a dipole correction. Its k-mesh is 2×2 shifted for structures and 3×3 shifted for energies, which are extrapolated from a Gaussian smearing of 0.2 eV. Each energy had a search for lower electronic states. rev-vdW-DF2's also tested for a magnet, and the other methods have spin only where it found one. Free molecules and solids were relaxed in rev-vdW-DF2 too, in cells and meshes of their own, and each method has one cutoff for them and the slab. Atoms count as bonded within 1.22 times the sum of their covalent radii plus 0.1 Å, and hollows of different stacking aren't told apart. Wavenumbers are with the slab held still, so by the reduced mass the stretch of a bond to one of its atoms is too low, by up to about half where that atom is much the lighter.", "search": "The learned potential PET-MAD relaxed 112 starts, which were made by docking it at random sites. It then tried 96 changes to the lowest. Another learned potential relaxed 144 more starts. DFT relaxed 4 of the proposed structures.", "known_errors": ["Against 9 binding energies of H, O and small molecules on Ru, Rh and Ir, derived from measurements, the mean absolute error was 0.33 eV (29% of the mean size) in rev-vdW-DF2, 0.49 (43%) in r²SCAN+rVV10, 0.33 (29%) in optB88-vdW and 0.29 (25%) in RPBE. In rev-vdW-DF2, all of them were too strong. RPBE's error is mostly that of NH₃ and two alkanes, which it binds too weakly or not at all. In rev-vdW-DF2, 7 differences between them of over 0.2 eV (0.61 on average) were 25% off, and 100% had the right sign. So rev-vdW-DF2 missed our pass mark (0.2 eV and 25%, with differences under 50% off and 85% right in sign). Trends between faces are barely tested. No measured case had a halogen, a precursor or a large ligand, or was on Mo or a compound.", "A random 75 early fragments were searched again, about three times as hard and from another seed. In rev-vdW-DF2 that found a state over 0.1 eV lower (3% of a mean formation energy) in 6 of them, by at most 0.8 eV. The larger ones among them had had about 50 to 65 starts on PET-MAD, where later ones have 112."], "first_starts_that_became_something_else_on_PET-MAD": {"cyclo[BC(CF3)(CHC(CF3)(O))O]*": 36, "cyclo[BOC(CF3)CHC(CF3)O]*": 3, "BC(CF3)(CHC(CF3)(O))(O)*": 1}, "formation_energy_eV": {"reaction": "BH3(g) + 2 H2O(g) + 5 CH4(g) + 6 HF(g) → BOC(CF3)(CHC(CF3)(O))* + 16 H2(g)", "rev-vdW-DF2": 5.97, "r²SCAN+rVV10": 6.2, "optB88-vdW": 5.85, "RPBE": 9.91, "range": "4.06 eV, 58% of their mean size (0.35 eV without RPBE)", "signs": "agree"}, "in_rev-vdW-DF2": {"bonded": "B to 3 Ru; C to 1 Ru (×2); C to 2 Ru; O to 2 Ru", "bonds_to_the_slab_Å": {"B1–Ru(s)": [2.08, 2.16, 2.19], "C3–Ru(s)": [2.16], "C4–Ru(s)": [2.48, 2.5], "C6–Ru(s)": [2.14], "O7–Ru(s)": [2.2, 2.21]}, "own_bonds_Å": {"B1–O2": 1.38, "O2–C3": 1.45, "C3–C4": 1.46, "C4–C6": 1.46, "C6–O7": 1.39, "C6–C8": 1.53, "C8–F9": 1.35, "C8–F10": 1.37, "C8–F11": 1.35, "C3–C12": 1.53, "C12–F13": 1.38, "C12–F14": 1.34, "C12–F15": 1.35}, "bader_charge_e": -0.95, "bader_charges_e": {"B1": 0.81, "O2": -1.25, "C3": 0.31, "C4": -0.11, "C6": 0.45, "O7": -0.96, "C8": 1.73, "F9": -0.61, "F10": -0.64, "F11": -0.64, "C12": 1.75, "F13": -0.64, "F14": -0.64, "F15": -0.61}, "work_function_eV": {"clean": 5.29, "with_it": 5.5}, "d_band_centre_of_the_bonded_atoms_when_clean_eV": -1.46, "largest_move_of_a_slab_atom_Å": 0.16, "wavenumbers_cm-1": "44 48 56 65 75 87 111 161 181 223 232 259 269 322 344 352 382 391 395 431 450 484 511 536 553 592 642 674 707 740 768 873 919 966 1009 1043 1085 1098 1132 1172 1182 1201 1255 1359 3042", "poses_and_their_eV_above_it_on_the_structures_mesh": [["B to 3 Ru; C to 1 Ru (×3); O to 2 Ru", 0.0], ["B to 3 Ru; C to 1 Ru (×2); C to 2 Ru; O to 2 Ru", 0.0], ["B to 3 Ru; C to 1 Ru (×3); O to 1 Ru", 0.08], ["B to 3 Ru; O to 1 Ru (×2); C to 1 Ru (×3)", 0.18]], "structure_Å": "B1 0.00 0.00 1.46; O2 0.48 -0.30 2.71; C3 1.42 -1.31 2.26; C4 2.79 -0.85 2.17; H5 2.93 0.16 2.56; C6 4.04 -1.60 2.03; O7 4.06 -2.96 1.76; C8 5.11 -1.21 3.04; F9 4.88 -1.80 4.24; F10 6.37 -1.59 2.66; F11 5.15 0.13 3.25; C12 1.03 -2.56 3.06; F13 -0.20 -3.04 2.64; F14 1.89 -3.59 2.97; F15 0.90 -2.26 4.36; Ru(s) -0.01 1.53 0.05; Ru(s) 1.39 -0.98 0.13; Ru(s) -1.41 -0.91 0.05; Ru(s) 4.09 -0.84 0.03; Ru(s) 2.77 -3.29 0.00; Ru(s) 5.39 -3.25 0.04"}, "run_times": ["a search for a fragment's poses with the learned potential PET-MAD (115 atoms): 958 s on 16 vCPUs (AMD EPYC).", "relaxations with a learned potential, and not DFT (115 atoms): 33 s on one shared H100.", "rev-vdW-DF2 relaxation of a slab, 5 runs (100 to 115 atoms): 82 to 320 s each on 16 vCPUs (AMD EPYC, Intel Xeon).", "rev-vdW-DF2 single point on a slab, with a search for lower electronic states, 3 runs (100 to 115 atoms): 47 to 1,564 s each on 16 vCPUs (AMD EPYC, Intel Xeon).", "r²SCAN+rVV10 single point on a slab, with a search for lower electronic states, 2 runs (100 to 115 atoms): 266 to 978 s each on 16 vCPUs (AMD EPYC, Intel Xeon).", "optB88-vdW single point on a slab, with a search for lower electronic states, 2 runs (100 to 115 atoms): 78 to 212 s each on 16 vCPUs (AMD EPYC).", "RPBE single point on a slab, with a search for lower electronic states, 2 runs (100 to 115 atoms): 54 to 177 s each on 16 vCPUs (AMD EPYC, Intel Xeon).", "a run of the DFT code that needed more memory (115 atoms): 989 s on 16 vCPUs (AMD EPYC).", "rev-vdW-DF2 single point on a slab, with a search for lower electronic states (115 atoms): 1,240 s on 32 vCPUs (Intel Xeon).", "rev-vdW-DF2 force constants of an adsorbate by finite differences in the DFT code, 3 runs (115 atoms): 1,066 to 1,213 s each on 16 vCPUs (AMD EPYC)."]}